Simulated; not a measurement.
{"formula": "Ni15Al4Si", "space_group": "P4/mmm", "property": "plasma frequency and Fermi velocity", "method": {"name": "r²SCAN", "program": "The DFT code and BoltzTraP2 26.3.1", "known_error": "In our tests on 28 metals, its plasma frequencies missed the measured ones by 13% in the median and were mostly too high, most of all in the magnets Fe and FeSn, at 1.7 and 2.6 times the measured."}, "notes": ["BoltzTraP2 interpolated the bands from 630 irreducible k-points. The sums over the Fermi surface are at 300 K, without spin–orbit coupling. The plasma frequency is Drude's, unscreened. All electrons are taken to have one mean free path λ, which isn't calculated. Correlations that make electrons heavier are left out.", "These are the figures of the magnetic order that is given, and can change much with that order."], "caution": "The crystal's structure or ground state is in some doubt; see the notes after the results.", "structure": {"cell": {"a": 3.513, "c": 17.583}, "sites": [["Ni", "1a", 0, 0, 0], ["Ni", "2e", 0, 0.5, 0.5], ["Ni", "2g", 0, 0, 0.1972], ["Ni", "2g", 0, 0, 0.3992], ["Ni", "4i", 0, 0.5, 0.0961], ["Ni", "4i", 0, 0.5, 0.2986], ["Al", "2h", 0.5, 0.5, 0.1982], ["Al", "2h", 0.5, 0.5, 0.3992], ["Si", "1c", 0.5, 0.5, 0]], "relaxed_in": "r²SCAN", "starting_structure": "a calculated one from the Alexandria database"}, "values": {"plasma_frequency_eV": 3.28, "rms_fermi_velocity_1e5_m_per_s": 2.77, "resistivity_times_mean_free_path_1e-16_ohm_m2": 15.0, "lowest_plasma_frequency_eV": 2.83, "highest_plasma_frequency_eV": 3.49, "resistivity_times_mean_free_path_along_best_axis_1e-16_ohm_m2": 13.5, "resistivity_times_mean_free_path_along_worst_axis_1e-16_ohm_m2": 19.5, "spin_polarisation_of_current_percent": 12}, "ground_state": {"method": "r²SCAN", "program": "dft", "energy_above_hull_meV_per_atom": 1, "magnetic_order": "ferromagnetic"}, "notes_on_the_results": {"notes": ["The plasma frequency is 3.49 eV in the ab plane and 2.83 along c, with a root mean square of 3.28.", "The resistivity times λ is 13.5 × 10⁻¹⁶ Ω m² in the ab plane and 19.5 along c, with a harmonic mean of 15.0.", "The mean plasma frequency is 2.46 eV for the majority spin and 2.18 eV for the minority spin, which add in squares. In these sums the two spins have 0.10 and 0.48 states per eV and atom, with root-mean-square velocities of 4.90 and 2.03 × 10⁵ m/s. With one relaxation time, the current's spin polarisation is 12%, in favour of the majority spin.", "The remaining notes are on the crystal's structure and ground state.", "DFT often gives a metal weak moments that the real one lacks, so this one's may not be real."]}, "run_times": {"this_property": ["r²SCAN single point with band energies, 13 runs (20 atoms, 968 k-points, spin-polarised): from 89 s (bands at 112 k-points) to 2.6 min (bands at 210 k-points) on 16 vCPUs (Intel Xeon), summing to 25 min.", "BoltzTraP2, band interpolation and Boltzmann transport, 4 runs (20 atoms): from 6 s (35 bands, 264 irreducible k-points) to 12 s (35 bands, 630 irreducible k-points) on 4 vCPUs (AMD EPYC), summing to 33 s.", "Together these used 6.8 vCPU-hours."]}}